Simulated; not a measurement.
{"series": "W((CH3)3CN)2* → W(CH3C(CH2)(CH3)N)((CH3)3CN)* + H*, on the clean faces of conductors", "what_changes": "the face", "about": "These values are gathered from the members' own records, and the series may have further members that aren't given here. A pair of members is compared in the methods that have both. The methods disagree on it if two put it in opposite orders, each by more than any stated margin, and it's otherwise too close to tell if one is within that margin. Signs are counted likewise. A percentage is null where the mean size is within the margin. Agreement between methods doesn't show that they're right.", "quantities": [{"quantity": "the reaction's energy, in eV", "methods_and_checks": ["Plane-wave PAW DFT. rev-vdW-DF2 made the structures and vibrations, from starts that learned potentials proposed, and r²SCAN+rVV10, optB88-vdW and RPBE are single points on those structures. optB88-vdW is close kin to rev-vdW-DF2, so their agreement shows little, and RPBE has no dispersion, so it binds large fragments too weakly. A star marks what is adsorbed. Each fragment is alone in its cell on a clean face, where a film that grows is crowded and rough. Energies are electronic, with no zero-point energy unless they say so. Against 9 binding energies of H, O and small molecules on Ru, Rh and Ir, derived from measurements, the mean absolute error was 0.33 eV (29% of the mean size) in rev-vdW-DF2, 0.49 (43%) in r²SCAN+rVV10, 0.33 (29%) in optB88-vdW and 0.29 (25%) in RPBE. In rev-vdW-DF2, all of them were too strong. RPBE's error is mostly that of NH₃ and two alkanes, which it binds too weakly or not at all. In rev-vdW-DF2, 7 differences between them of over 0.2 eV (0.61 on average) were 25% off, and 100% had the right sign. So rev-vdW-DF2 missed our pass mark (0.2 eV and 25%, with differences under 50% off and 85% right in sign). Trends between faces are barely tested. No measured case had a halogen, a precursor or a large ligand, or was on Mo or a compound. In all 26 whole reactions that were checked against tabulated enthalpies (of metal halides, carbonyls and RuO₄), all four methods put the way from the gaseous precursor to the film too far uphill, by a mean 1.6 to 1.9 eV a molecule (47% to 57% of the mean size). Their spread doesn't show this error, and how it's shared among the steps is unknown."], "members": [{"member": "W(110)", "note": "W(CH3C(CH2)(CH3)N)((CH3)3CN)* has a ligand that touches its W only by another atom than the usual N, which is 3.41 Å away.", "rev-vdW-DF2": -0.76, "r²SCAN+rVV10": -1.08, "optB88-vdW": -0.46, "RPBE": 0.06}, {"member": "tetragonal WSi₂(112)", "rev-vdW-DF2": -0.76, "r²SCAN+rVV10": -0.84, "optB88-vdW": -0.66, "RPBE": -0.75}], "agreement": {"margin": 0.05, "all methods but RPBE": {"on_each_member's_sign": {"agree": 2, "disagree": 0}, "on_each_pair's_order": {"agree": 0, "disagree": 1}}, "all methods": {"on_each_member's_sign": {"agree": 1, "disagree": 1}, "on_each_pair's_order": {"agree": 0, "disagree": 1}}, "r²SCAN+rVV10 against rev-vdW-DF2": {"on_each_member's_sign": {"agree": 2, "disagree": 0}, "on_each_pair's_order": {"agree": 0, "disagree": 0, "too_close_to_tell": 1}, "mean_difference": -0.2, "mean_absolute_difference_as_percent_of_the_mean_size": 26.3, "mean_absolute_difference_in_changes_between_members_as_percent_of_their_mean_size": null}, "optB88-vdW against rev-vdW-DF2": {"on_each_member's_sign": {"agree": 2, "disagree": 0}, "on_each_pair's_order": {"agree": 0, "disagree": 0, "too_close_to_tell": 1}, "mean_difference": 0.2, "mean_absolute_difference_as_percent_of_the_mean_size": 26.3, "mean_absolute_difference_in_changes_between_members_as_percent_of_their_mean_size": null}, "RPBE against rev-vdW-DF2": {"on_each_member's_sign": {"agree": 1, "disagree": 1}, "on_each_pair's_order": {"agree": 0, "disagree": 0, "too_close_to_tell": 1}, "mean_difference": 0.415, "mean_absolute_difference_as_percent_of_the_mean_size": 54.6, "mean_absolute_difference_in_changes_between_members_as_percent_of_their_mean_size": null}}}, {"quantity": "the barrier, as the rise from the reactants to the highest of them, the top and the products, in eV", "methods_and_checks": ["Plane-wave PAW DFT. rev-vdW-DF2 made the structures and vibrations, from starts that learned potentials proposed, and r²SCAN+rVV10, optB88-vdW and RPBE are single points on those structures. optB88-vdW is close kin to rev-vdW-DF2, so their agreement shows little, and RPBE has no dispersion, so it binds large fragments too weakly. A star marks what is adsorbed. Each fragment is alone in its cell on a clean face, where a film that grows is crowded and rough. Energies are electronic, with no zero-point energy unless they say so. Against 15 barriers of small molecules on Ru, Rh, Ir and NiAl, derived from measurements (three are those of functionals that match molecular beams, one of them RPBE), the mean absolute error was 0.41 eV (46% of the mean size) in rev-vdW-DF2, 0.50 (55%) in r²SCAN+rVV10, 0.35 (39%) in optB88-vdW and 0.16 (18%) in RPBE. On average rev-vdW-DF2 put the 7 from the gas 0.56 eV (77%) too low, the 5 splittings on the surface 0.29 eV (31%) too low and the 3 recombinations 0.28 eV (22%) too high. In rev-vdW-DF2, 29 differences between them of over 0.2 eV (0.87 on average) were 58% off, and 86% had the right sign. So rev-vdW-DF2 missed our pass mark (0.2 eV and 25%, with differences under 50% off and 85% right in sign). RPBE met it. Trends between faces are barely tested. No measured case had a halogen, a precursor or a large ligand, or was on Mo or a silicide. In all 26 whole reactions that were checked against tabulated enthalpies (of metal halides, carbonyls and RuO₄), all four methods put the way from the gaseous precursor to the film too far uphill, by a mean 1.6 to 1.9 eV a molecule (47% to 57% of the mean size). Their spread doesn't show this error, and how it's shared among the steps is unknown."], "members": [{"member": "W(110)", "note": "W(CH3C(CH2)(CH3)N)((CH3)3CN)* has a ligand that touches its W only by another atom than the usual N, which is 3.41 Å away.", "rev-vdW-DF2": 0.68, "r²SCAN+rVV10": 0.5, "optB88-vdW": 0.98, "RPBE": 1.5}, {"member": "tetragonal WSi₂(112)", "rev-vdW-DF2": 1.51, "r²SCAN+rVV10": 1.53, "optB88-vdW": 1.71, "RPBE": 1.61}], "agreement": {"margin": 0.05, "all methods but RPBE": {"on_each_member's_sign": {"agree": 2, "disagree": 0}, "on_each_pair's_order": {"agree": 1, "disagree": 0}}, "all methods": {"on_each_member's_sign": {"agree": 2, "disagree": 0}, "on_each_pair's_order": {"agree": 1, "disagree": 0}}, "r²SCAN+rVV10 against rev-vdW-DF2": {"on_each_member's_sign": {"agree": 2, "disagree": 0}, "on_each_pair's_order": {"agree": 1, "disagree": 0}, "mean_difference": -0.08, "mean_absolute_difference_as_percent_of_the_mean_size": 9.1, "mean_absolute_difference_in_changes_between_members_as_percent_of_their_mean_size": 24.1}, "optB88-vdW against rev-vdW-DF2": {"on_each_member's_sign": {"agree": 2, "disagree": 0}, "on_each_pair's_order": {"agree": 1, "disagree": 0}, "mean_difference": 0.25, "mean_absolute_difference_as_percent_of_the_mean_size": 22.8, "mean_absolute_difference_in_changes_between_members_as_percent_of_their_mean_size": 12.0}, "RPBE against rev-vdW-DF2": {"on_each_member's_sign": {"agree": 2, "disagree": 0}, "on_each_pair's_order": {"agree": 1, "disagree": 0}, "mean_difference": 0.46, "mean_absolute_difference_as_percent_of_the_mean_size": 42.0, "mean_absolute_difference_in_changes_between_members_as_percent_of_their_mean_size": 86.7}}}]}